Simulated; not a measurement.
{"formula": "La2Pd5Cu5", "space_group": "Pmmm", "property": "orbital make-up of the electronic states", "method": {"name": "r²SCAN, with Löwdin's projections of the states", "program": "our DFT code", "known_error": "In our tests on 61 crystals, our DFT code and VASP agreed within 0.05 eV on a centre and 1 point on a share nine times in ten, but another choice of orbitals often changes a share by 10 to 60% of itself, and typically moves a centre by 0.1 eV, or by 0.3 for an early metal's d and 0.7 for a metal's p."}, "notes": ["Our DFT code projects the states on free atoms' orbitals, made orthogonal by Löwdin's method, and our own script averages over energy, so counts and shares are approximate.", "A shell's centre is the mean energy of the middle 80% of its filled states, over all its element's atoms, and its marks are the means around their 10% and 90% points. Its count includes its share of the bonds, so a formally empty shell has one too.", "Energies are from the Fermi level, and states are counted down to −12 eV, or −17 for La 5d. A shell may have gaps between its marks, so its centre is a mean and needn't be a level. Weight in a distant band can pull a mark far out, and the centre too.", "Densities of states are of both spins, and are converged to about 5%, except beside narrow peaks and in dips. Those at the Fermi level are averaged over about 0.1 eV, so beside a steep edge they take in its tail.", "The d shell of La is wide enough to take in part of the neighbours' states, so its weight in the filled states and at the Fermi level can be too high.", "The f shell of La is empty in the free atom, so its count is mixed in from other states, and its weight in the filled states and at the Fermi level depends much on the projection."], "caution": "Some of these results are doubtful; see the notes after them.", "structure": {"cell": {"a": 4.325, "b": 5.119, "c": 9.156}, "sites": [["La", "1a", 0, 0, 0], ["La", "1g", 0, 0.5, 0.5], ["Pd", "1d", 0.5, 0, 0.5], ["Pd", "2q", 0, 0, 0.3207], ["Pd", "2r", 0, 0.5, 0.1651], ["Cu", "1f", 0.5, 0.5, 0], ["Cu", "4v", 0.5, 0.2507, 0.2436]], "relaxed_in": "r²SCAN", "starting_structure": "a calculated one from the Alexandria database"}, "values": {"filled_shells": {"La 5d": {"electrons_per_atom": 2.1, "centre_eV": -3.03, "lower_mark_eV": -5.2, "upper_mark_eV": -0.5}, "La 4f": {"electrons_per_atom": 0.2, "centre_eV": -2.47, "lower_mark_eV": -4.3, "upper_mark_eV": -0.6}, "Pd 4d": {"electrons_per_atom": 9.3, "centre_eV": -3.07, "lower_mark_eV": -4.7, "upper_mark_eV": -1.4}, "Cu 3d": {"electrons_per_atom": 9.7, "centre_eV": -2.75, "lower_mark_eV": -4.1, "upper_mark_eV": -1.6}}, "states_at_the_fermi_level_per_eV_per_atom": 0.31, "mean_states_per_eV_per_atom_in_ranges_from_the_fermi_level": {"−1.5 to 0 eV": 0.7, "−0.3 to 0 eV": 0.33, "0 to 0.3 eV": 0.26, "0 to 1.5 eV": 0.52}, "shares_at_the_fermi_level_percent": {"La 5d": 26, "Pd 4d": 15, "Cu 3d": 11, "La 4f": 3, "the rest": 45}, "states_at_the_fermi_level_per_eV_per_atom_of_its_element": {"La 5d": 0.48, "La 4f": 0.046, "Pd 4d": 0.11, "Cu 3d": 0.082}}, "ground_state": {"method": "r²SCAN", "program": "our DFT code", "energy_above_hull_meV_per_atom": 9, "magnetic_order": "none"}, "notes_on_the_results": {"notes": ["Within 1.5 eV of the Fermi level the density of states, per eV and atom and averaged over about 0.1 eV, is highest (1.63) at the lower end of that range. Within 1.5 eV of the Fermi level it is lowest (0.22) at +0.30 eV.", "The rest of the states lies in shells that aren't named, such as most elements' outer s, or in no orbital, as between the atoms. At the Fermi level it is so large that the named shells are a poor description. Most metals' empty p shells aren't projected on, so their neighbours' counts and shares take in part of that weight."]}, "run_times": {"this_property": ["Our DFT code, r²SCAN single point with density of states (12 atoms, 224 k-points, 1,365-point k-mesh for the density of states): 44 s on 16 vCPUs (Intel Xeon)."]}}